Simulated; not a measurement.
{"formula": "Rb3K3CdBr8", "space_group": "R-3m", "property": "orbital make-up of the electronic states", "method": {"name": "r²SCAN+rVV10, with Löwdin's projections of the states", "program": "our DFT code", "known_error": "In our tests on 61 crystals, our DFT code and VASP agreed within 0.05 eV on a centre and 1 point on a share nine times in ten, but another choice of orbitals often changes a share by 10 to 60% of itself, and typically moves a centre by 0.1 eV, or by 0.3 for an early metal's d and 0.7 for a metal's p."}, "notes": ["Our DFT code projects the states on free atoms' orbitals, made orthogonal by Löwdin's method, and our own script averages over energy, so counts and shares are approximate.", "A shell's centre is the mean energy of the middle 80% of its filled states, over all its element's atoms, and its marks are the means around their 10% and 90% points. Its count includes its share of the bonds, so a formally empty shell has one too.", "In our tests against measurement (in arXiv:1505.05245 and arXiv:2007.11150), r²SCAN put the d states of Zn and Cd 1.6 to 3.2 eV too high.", "Energies are from the valence-band top, and states are counted down to −17 eV. A shell may have gaps between its marks, so its centre is a mean and needn't be a level. Weight in a distant band can pull a mark far out, and the centre too.", "The shares of the highest filled and the lowest empty state are means over any states that are degenerate with them. Those within 0.3 eV can differ, since a flatter band nearby can outweigh that state.", "These states are calculated without spin–orbit coupling, which would split Br 4p and Rb 4p.", "The remaining notes are on the crystal's structure and ground state.", "The gap of a halide in r²SCAN+rVV10 is typically 25 to 35% too narrow, by our tests."], "caution": "Some of these results are doubtful; see the notes after them.", "structure": {"cell": {"a": 9.248, "c": 23.42}, "sites": [["Rb", "9d", 0.5, 0, 0.5], ["K", "9e", 0.5, 0, 0], ["Cd", "3a", 0, 0, 0], ["Br", "6c", 0, 0, 0.2545], ["Br", "18h", 0.1448, 0.8552, 0.0687]], "relaxed_in": "r²SCAN+rVV10", "starting_structure": "a calculated one from the Alexandria database"}, "values": {"filled_shells": {"Rb 4p": {"electrons_per_atom": 6.0, "centre_eV": -8.87, "lower_mark_eV": -8.9, "upper_mark_eV": -8.8}, "K 3p": {"electrons_per_atom": 6.0, "centre_eV": -11.54, "lower_mark_eV": -11.7, "upper_mark_eV": -11.5}, "Cd 4d": {"electrons_per_atom": 10.0, "centre_eV": -6.54, "lower_mark_eV": -6.6, "upper_mark_eV": -6.5}, "Br 4p": {"electrons_per_atom": 5.8, "centre_eV": -0.65, "lower_mark_eV": -1.6, "upper_mark_eV": -0.1}}, "shares_within_0.3_eV_of_the_valence_band_top_percent": {"Br 4p": 97, "Cd 4d": 1, "the rest": 1}, "shares_within_0.3_eV_of_the_conduction_band_bottom_percent": {"Br 4p": 17, "the rest": 83}, "shares_of_the_highest_filled_state_percent": {"Br 4p": 96, "Cd 4d": 4, "the rest": 1}, "shares_of_the_lowest_empty_state_percent": {"Br 4p": 14, "the rest": 86}}, "ground_state": {"method": "r²SCAN+rVV10", "program": "our DFT code", "energy_above_hull_meV_per_atom": 32, "magnetic_order": "none"}, "notes_on_the_results": {"notes": ["The highest energy at which Rb 4p holds most of the states is −8.75 eV, and the next band begins 2.15 eV above that. The highest energy at which K 3p holds most of the states is −11.40 eV, and the next band begins 2.40 eV above that.", "The rest of the states lies in shells that aren't named, such as most elements' outer s, or in no orbital, as between the atoms. At the conduction-band bottom it is so large that the named shells are a poor description. Most metals' empty p shells aren't projected on, so their neighbours' counts and shares take in part of that weight."]}, "run_times": {"this_property": ["Our DFT code, r²SCAN+rVV10 single point with density of states (15 atoms, 4×4×4 k-mesh, 8×8×8 k-mesh for the density of states): 37 s on 16 vCPUs (Intel Xeon)."]}}